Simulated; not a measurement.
{"material": "amorphous Al₇₇B₁₈Si₅ oxide", "family": "silicate glasses and oxynitrides", "design": {"base": "Al", "second": "B", "second_percent": 18, "third": "Si", "third_percent": 5, "fourth": null, "fourth_percent": 0, "nitrogen": 0}, "nominal_atomic_percent": {"Al": 30.5, "B": 7.13, "O": 60.4, "Si": 1.98}, "method": "One cell of this glass, which learned potentials quenched from the melt and DFT then relaxed. One cell's values scatter about the glass's. Springs kept the hot anions from pairing. So fast a quench leaves more disorder than a real glass has, and the composition may really crystallise or unmix. VASP then calculated the cells in r²SCAN+rVV10 at one k-point, without spin. A cell counts as relaxed if no force is over 0.15 eV/Å. A learned potential proposes how the ions follow a strain or a field, and directions in which it slides are pinned. That can leave one cell's modulus a fifth too high. The moduli are Voigt's averages, an upper bound. Neighbours are counted within 1.32 times the cation's usual distance to its three nearest anions, and their means are over the cations. The mean bond length averages each kind of bond's median. The formation energy is from the elements' crystals and molecules, whose runs had their own cutoff and k-meshes, with no correction. The electrons' responses are plain r²SCAN's. The spectrum is of independent electrons on a finer mesh, with the empty bands raised by HSE06's shift. Tauc's line is fitted where α is 30,000 to 200,000 per cm, and no gap is given where it ends well below the cells' lowest transitions. The index is at 633 nm, from ε∞ in a finite field, with that spectrum's dispersion.", "check_against_measurements": {"summary": "Against measurements on dense films and bulk glasses of oxides and oxynitrides, this method's mean error, and its root-mean-square error in a change, were: density 1% low and 5% (45 cases); Young's modulus 18% low and 21% (29 cases); index 1% high and 3% (34 cases); dielectric constant κ 3% low and 37% (76 cases); Tauc gap 13% low and 23% (31 cases, and 1 with no value). Over amorphous materials of all sorts, they were 1% high and 2% for 50 bond lengths, and 1% high and 13% for 53 coordination numbers. No formation energy or thermal conductivity was compared.", "properties": {"density": {"bar": "met", "least_change_taken_as_resolved": "12%"}, "Young's modulus": {"bar": "missed, with an error in a change of 21% (23% among films), against a bar of 11% and 64% for predicting no change", "least_change_taken_as_resolved": "26%"}, "refractive index": {"bar": "missed, with an error in a change of 4.1% among films, against a bar of 3.5% and 19% for predicting no change", "least_change_taken_as_resolved": "7%"}, "dielectric constant κ": {"bar": "missed, with an error in a change of 37% (45% among films), against a bar of 15% and 90% for predicting no change", "least_change_taken_as_resolved": "57%"}, "Tauc gap": {"bar": "missed, with an error in a change of 23%, against a bar of 9% and 39% for predicting no change", "least_change_taken_as_resolved": "26%"}, "mean bond length": {"bar": "missed, with an error in a change of 2.7% among films, against a bar of 2% and 22% for predicting no change", "least_change_taken_as_resolved": "4%"}, "mean coordination number": {"bar": "missed, with an error in a change of 13% (15% among films), against a bar of 10% and 69% for predicting no change", "least_change_taken_as_resolved": "17%"}}}, "atoms_in_the_cell": {"Al": 31, "B": 7, "O": 61, "Si": 2}, "density_g_per_cm3": 2.994, "youngs_modulus_gpa": 148.784, "mean_coordination": 4.25, "mean_bond_length_angstrom": 1.749, "formation_energy_ev_per_atom": -3.085, "bulk_modulus_gpa": 114.845, "shear_modulus_gpa": 57.934, "failures": [], "structure_from_the_learned_potential": {"cubic_cell_side_angstrom": 10.26, "positions_angstrom": {"Al": [[9.504, 0.696, 0.798], [5.591, 7.879, 5.267], [2.847, 0.704, 4.172], [0.405, 3.734, 7.576], [10.054, 0.037, 4.099], [2.315, 5.357, 5.841], [6.41, 9.676, 0.438], [1.244, 8.81, 6.156], [2.213, 5.601, 9.253], [4.945, 2.165, 9.523], [8.696, 8.419, 9.362], [7.264, 6.596, 1.381], [3.401, 3.325, 3.816], [4.519, 4.302, 0.881], [9.907, 1.053, 6.945], [4.715, 6.966, 0.379], [5.051, 3.375, 6.371], [6.742, 0.156, 7.716], [3.721, 7.407, 7.594], [3.693, 9.686, 9.578], [4.432, 8.782, 2.958], [1.701, 2.868, 0.128], [7.412, 9.465, 2.757], [3.822, 6.228, 3.15], [1.592, 9.385, 1.86], [8.53, 7.418, 4.395], [7.26, 3.191, 1.534], [0.465, 2.899, 4.709], [1.141, 10.201, 9.21], [8.311, 5.859, 8.785], [2.874, 1.655, 7.303]], "B": [[8.181, 9.503, 5.431], [10.085, 6.709, 7.334], [5.76, 2.196, 3.937], [6.034, 5.938, 7.267], [4.134, 9.787, 6.149], [1.18, 7.054, 0.624], [0.874, 4.853, 1.79]], "O": [[5.864, 3.175, 0.432], [5.067, 0.413, 10.031], [1.036, 3.54, 1.602], [0.82, 7.856, 1.616], [8.579, 5.738, 4.57], [4.135, 8.02, 9.194], [8.167, 0.058, 6.609], [7.945, 10.161, 1.265], [3.025, 9.875, 2.776], [6.022, 4.664, 6.921], [9.535, 8.763, 5.124], [5.118, 6.872, 6.618], [0.797, 7.07, 6.467], [5.714, 5.672, 1.241], [3.051, 8.726, 6.639], [1.393, 4.03, 9.038], [0.153, 5.453, 2.77], [3.436, 0.773, 5.886], [9.358, 3.304, 3.735], [0.89, 4.235, 5.855], [6.756, 1.82, 8.524], [6.809, 6.502, 8.173], [4.607, 9.283, 4.849], [9.218, 2.472, 7.929], [7.9, 4.257, 9.281], [5.211, 9.843, 7.086], [1.485, 5.688, 0.881], [5.987, 2.414, 5.26], [5.232, 7.166, 3.735], [6.653, 2.414, 2.95], [3.824, 5.509, 9.986], [1.396, 7.204, 9.532], [0.171, 0.196, 2.345], [4.397, 1.889, 3.594], [3.806, 4.515, 2.582], [3.472, 2.838, 0.198], [8.48, 6.85, 0.022], [2.25, 9.614, 0.275], [8.42, 2.226, 0.39], [7.286, 8.309, 5.404], [3.6, 3.977, 5.472], [9.169, 7.548, 7.9], [8.118, 10.233, 4.15], [9.993, 1.394, 5.243], [5.757, 9.708, 2.325], [0.69, 1.467, 10.114], [4.307, 2.578, 7.822], [3.704, 7.476, 1.833], [7.961, 4.809, 2.069], [9.853, 9.598, 9.902], [7.276, 9.449, 9.076], [0.554, 9.869, 7.466], [1.963, 2.304, 3.971], [6.198, 7.933, 0.62], [2.78, 0.458, 8.528], [9.797, 5.389, 7.753], [7.92, 7.726, 2.762], [2.683, 6.287, 4.443], [1.451, 9.813, 4.681], [2.803, 5.888, 7.525], [1.218, 2.148, 7.187]], "Si": [[8.04, 2.705, 9.076], [9.033, 4.796, 3.341]]}}, "structure_relaxed_by_dft": {"cubic_cell_side_angstrom": 10.254, "positions_angstrom": {"Al": [[9.5, 0.702, 0.793], [5.586, 7.874, 5.265], [2.849, 0.708, 4.168], [0.402, 3.731, 7.577], [10.051, 0.039, 4.092], [2.315, 5.35, 5.84], [6.403, 9.675, 0.443], [1.237, 8.807, 6.148], [2.209, 5.597, 9.253], [4.943, 2.16, 9.522], [8.686, 8.419, 9.355], [7.264, 6.598, 1.381], [3.403, 3.323, 3.81], [4.521, 4.298, 0.877], [9.893, 1.056, 6.943], [4.717, 6.961, 0.379], [5.061, 3.366, 6.37], [6.737, 0.161, 7.711], [3.712, 7.4, 7.59], [3.685, 9.679, 9.573], [4.424, 8.782, 2.959], [1.707, 2.861, 0.127], [7.411, 9.462, 2.754], [3.825, 6.221, 3.145], [1.591, 9.384, 1.859], [8.527, 7.408, 4.399], [7.26, 3.193, 1.532], [0.467, 2.895, 4.71], [1.137, 10.201, 9.199], [8.312, 5.86, 8.787], [2.873, 1.665, 7.299]], "B": [[8.178, 9.498, 5.436], [10.079, 6.706, 7.329], [5.768, 2.18, 3.934], [6.032, 5.936, 7.268], [4.125, 9.787, 6.149], [1.156, 7.059, 0.615], [0.881, 4.85, 1.79]], "O": [[5.866, 3.173, 0.428], [5.058, 0.411, 10.032], [1.047, 3.537, 1.601], [0.806, 7.862, 1.618], [8.565, 5.727, 4.578], [4.126, 8.013, 9.19], [8.168, 0.063, 6.614], [7.942, 10.157, 1.262], [3.023, 9.879, 2.768], [6.029, 4.67, 6.882], [9.536, 8.754, 5.123], [5.116, 6.878, 6.623], [0.796, 7.069, 6.46], [5.72, 5.666, 1.24], [3.041, 8.721, 6.636], [1.393, 4.026, 9.037], [0.157, 5.451, 2.776], [3.427, 0.783, 5.884], [9.355, 3.296, 3.73], [0.886, 4.235, 5.851], [6.749, 1.821, 8.52], [6.793, 6.488, 8.197], [4.591, 9.273, 4.842], [9.215, 2.469, 7.934], [7.899, 4.262, 9.288], [5.213, 9.844, 7.077], [1.482, 5.693, 0.876], [5.992, 2.391, 5.264], [5.228, 7.156, 3.736], [6.664, 2.398, 2.943], [3.821, 5.507, 9.982], [1.368, 7.199, 9.511], [0.173, 0.205, 2.34], [4.397, 1.882, 3.589], [3.808, 4.509, 2.576], [3.474, 2.834, 0.196], [8.486, 6.855, 0.028], [2.239, 9.597, 0.268], [8.416, 2.224, 0.393], [7.279, 8.304, 5.399], [3.604, 3.963, 5.473], [9.152, 7.538, 7.897], [8.118, 10.226, 4.148], [9.989, 1.391, 5.24], [5.755, 9.698, 2.324], [0.688, 1.469, 10.107], [4.312, 2.58, 7.821], [3.706, 7.475, 1.834], [7.96, 4.81, 2.068], [9.841, 9.599, 9.887], [7.267, 9.449, 9.07], [0.552, 9.868, 7.458], [1.963, 2.306, 3.973], [6.198, 7.93, 0.616], [2.78, 0.465, 8.522], [9.788, 5.379, 7.75], [7.92, 7.722, 2.764], [2.681, 6.266, 4.434], [1.452, 9.806, 4.674], [2.799, 5.88, 7.521], [1.218, 2.152, 7.176]], "Si": [[8.032, 2.71, 9.073], [9.028, 4.792, 3.343]]}}, "run_times": ["melt and quench on the learned potential PET-MAD-S 1.6 (with VASP's single points, to correct its pressure), 6 runs (101 atoms): 5,115 to 7,862 s each on 4 vCPUs (AMD EPYC, Intel Xeon).", "r²SCAN+rVV10 relaxation in VASP, 6 runs (101 atoms): 239 to 658 s each on 16 vCPUs (AMD EPYC, Intel Xeon).", "r²SCAN response to a field in VASP, 4 runs (101 atoms): 446 to 848 s each on 16 vCPUs (AMD EPYC, Intel Xeon).", "r²SCAN+rVV10 force constants in VASP, 4 runs (101 atoms): 342 to 526 s each on 16 vCPUs (AMD EPYC, Intel Xeon).", "r²SCAN+rVV10 elastic constants in VASP, 6 runs (101 atoms): 420 to 846 s each on 16 vCPUs (AMD EPYC, Intel Xeon).", "HSE06 levels in VASP, 4 runs (101 atoms): 81 to 123 s each on 16 vCPUs (AMD EPYC, Intel Xeon).", "r²SCAN optical spectrum in VASP, 4 runs (101 atoms): 201 to 590 s each on 16 vCPUs (AMD EPYC, Intel Xeon)."]}